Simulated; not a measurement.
{"subject": "Diffusion of one Au adatom on Ta(110) under 1.5% of biaxial tension", "series": ["Adatoms on Ta(110) under 1.5% of biaxial tension, in which the adatom changes", "Au adatoms on Ta(110), under strain, in which the biaxial strain changes"], "substrate": "The cell has Ta₆₄ and one adatom, in 11.58 × 11.58 Å at 109°, and is 22.5 Å high. It was cut from the bcc crystal (a = 3.294 Å in r²SCAN+rVV10), with close-packed rows along x, and its lowest 32 atoms are held. The clean slab was relaxed in each semilocal method, also from one random shake, which found nothing lower by over 0.02 eV. No other reconstruction was tried, whatever the real face does.", "method": {"r²SCAN+rVV10": "Plane-wave PAW in the DFT code, with a cutoff of 450 eV (the middle of a smooth one), 3 × 3 k-points centred on Γ, Gaussian smearing of 0.15 eV extrapolated to zero, and a dipole correction. Sites and saddles were run without spin, unless a test of each found a lower magnetic state. Each site and saddle is converged to 0.03 eV/Å on DFT's own forces, and each saddle's DFT curvature along its path is negative or nearly zero, unless a doubt says otherwise. Forces had an SCF tolerance of 1e-6 eV an atom, which is looser than the default. Each energy had the default, and the program's search for lower electronic states.", "PBEsol": "Converged in the same way at its own lattice constant (-0.4%), with a cutoff of 420 eV. Its points began at r²SCAN+rVV10's, and it had no search of its own for other sites or paths.", "RPBE": "Converged in the same way at its own lattice constant (+1.4%), with a cutoff of 420 eV. Its points began at r²SCAN+rVV10's, and it had no search of its own for other sites or paths.", "search": "The learned potential PET-MAD-S v1.6.0 and then PET-OMAD-S v1.0.0, corrected to this case's 8 r²SCAN+rVV10 points, proposed the structures. From 6 unlike places it found 1 site and traced 2 paths between sites, and 2 exchanges with one surface atom, of which DFT followed the lowest if it came within about 0.6 eV of the hops. Every energy here is DFT's, but which sites a saddle joins, and the stability of each point in other directions, rest on that corrected potential. An exchange that DFT didn't follow can still end far below the adatom's lowest site.", "left_out": "The energies have no zero-point or thermal part, and no spin–orbit coupling. The cell is neutral, and the surface has no defects but those named."}, "known_errors": ["No measurement on a strained, capped, alloyed or partly covered metal was compared. Against 87 measured barriers on flat faces, mostly of metals, r²SCAN+rVV10's median error is 26% (0.08 eV), more often too high than too low, which misses our mark of 20%. Between cases that share an adatom or a substrate and differ by over 0.1 eV, it has the right order in 169 of 186 pairs, with a mean error of 47% of the mean difference. The measurements have errors too, and those of different laboratories sometimes differ severalfold. On the 67 that all three have, the median errors are 25% in r²SCAN+rVV10, 26% in PBEsol and 19% in RPBE.", "Against 26 measured adsorption energies of metal atoms, nearly all on metals, r²SCAN+rVV10's median error is 26% (0.53 eV; always guessing the measured median gives 15%), and it binds too strongly in 21. That misses our mark of 10%.", "A harder search from other starts, begun on another potential, was made for 24 random cases of this sort. It changed none of 31 barriers by over 0.03 eV, and 2 more had a value in only one of the searches. Rearranged structures are only met by chance, and it met one over 0.1 eV below the usual search's lowest in 1 of those cases. In one its lowest site was 1.6 eV (20%) higher.", "In 15 random cases on flat metals, two more layers with a finer k-mesh and more vacuum changed barriers by a mean of 0.01 eV (2% of their mean size) and at most 0.03 eV, and adsorption energies by a mean of 0.04 eV (1% or less of their mean size) and at most 0.14 eV. In 1 case the larger cell gave no barrier. In one more the two cells' lowest sites were unlike structures, 2.8 eV apart.", "In 11 random cases on flat metals, a wider cell changed barriers by a mean of 0.01 eV (3% of their mean size) and at most 0.07 eV, and adsorption energies by a mean of 0.04 eV (1% of their mean size) and at most 0.11 eV. In one more the two cells' lowest sites were unlike structures, 1.1 eV apart."], "meanings": "An adsorption energy is from the clean slab and the free atom, and is negative where the atom binds. A barrier for hopping is the highest saddle on the lowest route that was found from the adatom's lowest site to a copy of it, less that site's energy. A structure counts as rearranged, and not as a site, if an atom of the slab has left its place, or if the adatom lies over 2 Å below where it would touch the slab from above (by covalent radii).", "energies_eV": {"barrier for hopping, in the easiest direction": {"r²SCAN+rVV10": 0.414, "PBEsol": 0.418, "RPBE": 0.335}, "adsorption energy": {"r²SCAN+rVV10": -4.773, "PBEsol": -4.628, "RPBE": -3.692}}, "agreement_between_methods": ["The barrier for hopping spans 0.083 eV among these 3 methods, or 21% of their mean size.", "The adsorption energy spans 1.081 eV among these 3 methods, or 25% of their mean size.", "They agree on the sign of each energy that more than one of them gives."], "rates_per_second": {"about": "At 25, 100, 250 and 400 °C, for crossing one copy of that saddle from the site that its barrier counts from, by transition-state theory with no tunnelling or recrossing. Every method takes r²SCAN+rVV10's prefactors, which treat the adatom alone, on a held slab, as a quantum harmonic oscillator. The prefactors haven't been checked against measurements, and an error of 0.1 eV in a barrier changes a rate 49-fold at 25 °C and 5.6-fold at 400 °C.", "hopping, in the easiest direction": {"prefactor": "7.1e11, 7.1e11, 7.1e11, 7.1e11 (from vibrations of 0.7, 2.3 and 3.4 THz at the site, and 2.2 and 3.5 THz across the saddle)", "r²SCAN+rVV10": "7.2e4, 1.8e6, 7.3e7, 5.7e8", "PBEsol": "6.1e4, 1.6e6, 6.7e7, 5.3e8", "RPBE": "1.5e6, 2.1e7, 4.2e8, 2.2e9", "fastest_over_slowest": "25, 13, 6.3, 4.2"}}, "routes_in_r²SCAN+rVV10": {"barrier for hopping, in the easiest direction": "Routes of this height span the whole plane. On the corrected potential one of them has 1 move, of 2.9 Å, and advances by (-1.0, 2.7) Å."}, "sites_and_saddles_in_r²SCAN+rVV10": {"lowest site": {"place": "a long bridge (the lattice's own site)", "nearest_neighbours_A": "2 Ta at 2.67, 2 Ta at 3.02", "height_over_the_clean_slab's_outermost_atom_A": 1.99, "most_displaced_atom_of_the_slab": "Ta, by 0.13 Å", "adatom's_Bader_charge_e": -0.75, "adatom's_Hirshfeld_moment_muB": 0.0, "change_in_the_work_function_eV": -0.18, "atoms_around_the_adatom_A": "Au 0.00 0.00 0.00; Ta -1.04 -1.47 -1.97; Ta 1.04 1.47 -1.97; Ta 1.89 -1.33 -1.94; Ta -1.89 1.34 -1.94; Ta 0.00 0.00 -4.14"}, "saddle of the hop": {"energy_over_the_lowest_site_eV": 0.414, "place": "a short bridge", "nearest_neighbours_A": "2 Ta at 2.63", "height_over_the_clean_slab's_outermost_atom_A": 2.1, "most_displaced_atom_of_the_slab": "Ta, by 0.11 Å", "adatom's_Bader_charge_e": -0.73, "adatom's_Hirshfeld_moment_muB": 0.0, "change_in_the_work_function_eV": -0.19, "adatom's_rough_share_of_the_motion_along_the_path": 0.96, "atoms_around_the_adatom_A": "Au 0.00 0.00 0.00; Ta 1.56 0.01 -2.11; Ta -1.56 -0.01 -2.11; Ta 0.47 2.72 -2.02; Ta -0.47 -2.72 -2.02; Ta 2.43 -2.74 -2.08; Ta -2.43 2.74 -2.08"}}, "clean_surface": {"work_function_eV": {"r²SCAN+rVV10": 4.93, "PBEsol": 4.83, "RPBE": 4.6}, "top_layer's_d_band_centre_from_the_Fermi_level_eV": {"r²SCAN+rVV10": {"Ta": 1.22}}}, "free_atom": {"moment_muB": {"r²SCAN+rVV10": 1.0, "PBEsol": 1.0, "RPBE": 1.0}}, "run_times": ["r²SCAN+rVV10 relaxation of a bulk metal in the DFT code (1 atoms): 12 s on 8 vCPUs (AMD EPYC).", "r²SCAN+rVV10 relaxation of a clean slab (64 atoms): 975 s on 16 vCPUs (AMD EPYC).", "search for sites and paths on the learned potential PET-MAD-S v1.6.0 (65 atoms): 129 s on 8 vCPUs (Intel Xeon).", "r²SCAN+rVV10 single points that steer the search in the DFT code, 2 runs (65 atoms): 21 to 26 s each on one H100.", "search for sites and paths on the learned potential PET-OMAD-S v1.0.0, corrected to the DFT points so far, 3 runs (65 atoms): 52 to 221 s each on 8 vCPUs (AMD EPYC, Intel Xeon).", "r²SCAN+rVV10 points that settle a minimum, and its search for lower states, in the DFT code (65 atoms): 64 s on one H100.", "r²SCAN+rVV10 points that settle a saddle, and its search for lower states, in the DFT code (65 atoms): 72 s on one H100.", "r²SCAN+rVV10 single point of a clean slab, with the search for lower states, in the DFT code (64 atoms): 999 s on 16 vCPUs (AMD EPYC).", "r²SCAN+rVV10 states of a free atom in the DFT code (1 atoms): 21 s on 8 vCPUs (AMD EPYC).", "r²SCAN+rVV10 single points for the adatom's vibrations in the DFT code, 2 runs (65 atoms): 29 to 33 s each on one H100.", "PBEsol relaxation of a bulk metal in the DFT code (1 atoms): 8 s on 8 vCPUs (AMD EPYC).", "PBEsol relaxation of a clean slab, 2 runs (64 atoms): 60 to 482 s each on 16 vCPUs (AMD EPYC, AMD EPYC 9755).", "PBEsol single point of a clean slab, with the search for lower states, in the DFT code (64 atoms): 620 s on 16 vCPUs (Intel Xeon).", "PBEsol states of a free atom in the DFT code (1 atoms): 10 s on 8 vCPUs (AMD EPYC).", "PBEsol points that settle a minimum, and its search for lower states, in the DFT code (65 atoms): 32 s on one H100.", "PBEsol points that settle a saddle, and its search for lower states, in the DFT code (65 atoms): 34 s on one H100.", "RPBE relaxation of a bulk metal in the DFT code (1 atoms): 9 s on 8 vCPUs (AMD EPYC).", "RPBE relaxation of a clean slab, 2 runs (64 atoms): 84 to 898 s each on 16 vCPUs (Intel Xeon, Intel Xeon 6975P-C).", "RPBE single point of a clean slab, with the search for lower states, in the DFT code (64 atoms): 515 s on 16 vCPUs (AMD EPYC).", "RPBE states of a free atom in the DFT code (1 atoms): 9 s on 8 vCPUs (AMD EPYC).", "RPBE points that settle a minimum, and its search for lower states, in the DFT code (65 atoms): 51 s on one H100.", "RPBE points that settle a saddle, and its search for lower states, in the DFT code (65 atoms): 41 s on one H100."]}